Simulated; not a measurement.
{"formula": "RhAuGe2", "space_group": "R-3m", "property": "electric field gradients and quadrupole couplings", "method": {"name": "r²SCAN", "program": "dft", "known_error": "These runs use's own PAW data, which differ from the ground state's."}, "notes": ["The gradients are for atoms at rest. Vzz is the tensor's principal value of largest size. A coupling is the size of eQVzz/h, for the isotope's tabulated quadrupole moment Q (Stone, IAEA, INDC(NDS)-0833, 2021).", "Spin–orbit coupling is left out, which can move the gradients at and beside Au. In our tests it moved some heavy elements' by next to nothing, and Bi's in Bi₂Se₃ by over half."], "caution": "Some of these results are doubtful; see the notes after them.", "structure": {"cell": {"a": 3.057, "c": 25.646}, "sites": [["Rh", "3a", 0, 0, 0], ["Au", "3b", 0, 0, 0.5], ["Ge", "6c", 0, 0, 0.4036]], "relaxed_in": "r²SCAN", "starting_structure": "a calculated one from the Alexandria database"}, "values": {"sites": {"Rh": {"Vzz_1e21_V_per_m2": -0.12, "asymmetry": 0.0}, "Au": {"Vzz_1e21_V_per_m2": -30.3, "asymmetry": 0.0, "Vzz_axis": "along c (towards a neighbouring Ge)", "isotope": "197Au", "quadrupole_coupling_size_MHz": 400, "highest_NQR_line_MHz": 200}, "Ge": {"Vzz_1e21_V_per_m2": -19.7, "asymmetry": 0.0, "isotope": "73Ge", "quadrupole_coupling_size_MHz": 93.3, "highest_NQR_line_MHz": 15.5}}}, "ground_state": {"method": "r²SCAN", "program": "dft", "energy_above_hull_meV_per_atom": 141, "magnetic_order": "none"}, "notes_on_the_results": {"notes": ["By Löwdin's projections in the DFT code, Au's d orbitals hold 9.65 electrons, and dxy + dx²−y² − (dxz + dyz)/2 − dz² is +0.19, with z along the axis of Vzz. These counts move charge from anions to cations, so they compare only between sites with like neighbours, and to about 0.03 electron. A positive imbalance makes Vzz more positive, but uneven p orbitals, which aren't counted, often outweigh it.", "The gradient at Au is less sure than the known error says. Those of linear gold(I) were 11 to 38% too small, and those of square-planar gold(III) up to 1.9 mm/s off, most of all where the measured one is near zero.", "At Rh and Ge, a coarser mesh of k-points may change the gradient by up to a quarter, or by 0.04 × 10²¹ V/m² where it is small."]}, "run_times": {"this_property": ["r²SCAN single point with electric field gradients (4 atoms, 16,000 k-points): 85 s on 4 vCPUs (Intel Xeon).", "r²SCAN single point with electric field gradients on a coarser k-mesh as a check (4 atoms, 6,272 k-points): 86 s on 4 vCPUs (Intel Xeon).", "r²SCAN single point (4 atoms, 3,456 k-points): 45 s on 4 vCPUs (Intel Xeon).", "Together these used 14 vCPU-minutes."]}}